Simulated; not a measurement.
{"formula": "AlTi2O5", "space_group": "Cmcm", "property": "infrared spectrum", "method": {"name": "PBEsol+U (U = 4 eV on Ti), from the harmonic vibrations at Γ and the Born charges", "program": "dft", "known_error": "In our tests of r²SCAN on 200 measured infrared and Raman lines of 41 crystals, half of the frequencies were within 1.6% and nine in ten within 7%, soft ones worst, but no intensity was compared with a measurement; none of those tests was on a magnet or was in PBEsol+U."}, "notes": ["By symmetry, the optical modes are 8A2, seen in Raman spectra alone; and 15A1 + 7B1 + 15B2, seen in both Raman and infrared spectra.", "Only a few kinds of bond are examined in naming a mode's motion, so it may also stretch others.", "The lines are at their harmonic, transverse frequencies. Stability away from Γ wasn't calculated. Intensities are areas, averaged over directions and for a mole of the formula as it's written. A relative one has the largest as 100, and is null where symmetry forbids the line. Brackets give the direction of the field that is absorbed. Only the main shares of the kinetic energy are given.", "The remaining notes are on the crystal's structure and ground state.", "r²SCAN+U can choose the wrong magnetic order, or give one to a crystal that really has none.", "A U can give moments to a compound with one d electron that really has none, as it does the metal SrVO₃, and VO₂, whose ions really pair."], "caution": "The crystal's structure or ground state is in some doubt; see the notes after the results.", "structure": {"cell": {"a": 3.713, "b": 9.852, "c": 9.542}, "sites": [["Al", "4c", 0, 0.1889, 0.25], ["Ti", "8f", 0, 0.1312, 0.5737], ["O", "4c", 0, 0.7397, 0.25], ["O", "8f", 0, 0.0558, 0.1165], ["O", "8f", 0, 0.3128, 0.085]], "relaxed_in": "r²SCAN+U (U = 1.4 eV on Ti)", "starting_structure": "a calculated one from the Alexandria database"}, "values": {"infrared_active_lines": 37, "strongest_line_cm-1": 464, "its_intensity_km_per_mol": 3043, "total_intensity_km_per_mol": 9375, "highest_polar_longitudinal_frequency_cm-1": 860, "lines": [{"frequency_cm-1": 120, "symmetry": "A2", "relative_intensity": null, "raman_active": true, "kinetic_energy": "O 54%, Ti 27%, Al 19%"}, {"frequency_cm-1": 139, "symmetry": "A1 (∥ c)", "relative_intensity": 0, "raman_active": true, "kinetic_energy": "Ti 58%, O 41%"}, {"frequency_cm-1": 150, "symmetry": "A2", "relative_intensity": null, "raman_active": true, "kinetic_energy": "Ti 73%, O 25%"}, {"frequency_cm-1": 160, "symmetry": "B1 (∥ a)", "relative_intensity": 0, "raman_active": true, "kinetic_energy": "O 97%"}, {"frequency_cm-1": 176, "symmetry": "A1 (∥ c)", "relative_intensity": 0, "raman_active": true, "kinetic_energy": "O 38%, Ti 37%, Al 26%"}, {"frequency_cm-1": 179, "symmetry": "B2 (∥ b)", "relative_intensity": 0, "raman_active": true, "kinetic_energy": "Ti 75%, O 25%"}, {"frequency_cm-1": 197, "symmetry": "A2", "relative_intensity": null, "raman_active": true, "kinetic_energy": "O 62%, Ti 38%"}, {"frequency_cm-1": 203, "symmetry": "B1 (∥ a)", "relative_intensity": 0, "raman_active": true, "kinetic_energy": "Ti 88%"}, {"frequency_cm-1": 213, "symmetry": "B2 (∥ b)", "relative_intensity": 0, "raman_active": true, "kinetic_energy": "O 51%, Ti 48%"}, {"frequency_cm-1": 227, "symmetry": "A1 (∥ c)", "relative_intensity": 2, "raman_active": true, "kinetic_energy": "Ti 65%, O 31%"}, {"frequency_cm-1": 243, "symmetry": "A1 (∥ c)", "relative_intensity": 14, "raman_active": true, "kinetic_energy": "O 71%, Ti 21%"}, {"frequency_cm-1": 255, "symmetry": "A2", "relative_intensity": null, "raman_active": true, "kinetic_energy": "O 73%, Ti 27%"}, {"frequency_cm-1": 255, "symmetry": "B1 (∥ a)", "relative_intensity": 8, "raman_active": true, "kinetic_energy": "Ti 39%, O 37%, Al 24%"}, {"frequency_cm-1": 290, "symmetry": "B2 (∥ b)", "relative_intensity": 8, "raman_active": true, "kinetic_energy": "O 51%, Ti 29%, Al 19%"}, {"frequency_cm-1": 300, "symmetry": "A2", "relative_intensity": null, "raman_active": true, "kinetic_energy": "Al 64%, O 21%"}, {"frequency_cm-1": 310, "symmetry": "B1 (∥ a)", "relative_intensity": 4, "raman_active": true, "kinetic_energy": "O 52%, Al 46%"}, {"frequency_cm-1": 317, "symmetry": "B2 (∥ b)", "relative_intensity": 0, "raman_active": true, "kinetic_energy": "O 64%, Ti 26%"}, {"frequency_cm-1": 332, "symmetry": "B2 (∥ b)", "relative_intensity": 4, "raman_active": true, "kinetic_energy": "O 69%, Ti 18%"}, {"frequency_cm-1": 351, "symmetry": "A1 (∥ c)", "relative_intensity": 0, "raman_active": true, "kinetic_energy": "O 76%, Ti 19%"}, {"frequency_cm-1": 355, "symmetry": "B2 (∥ b)", "relative_intensity": 5, "raman_active": true, "kinetic_energy": "O 38%, Ti 37%, Al 25%"}, {"frequency_cm-1": 380, "symmetry": "A1 (∥ c)", "relative_intensity": 22, "raman_active": true, "kinetic_energy": "O 63%, Ti 34%", "motion": "stretches Ti–O"}, {"frequency_cm-1": 398, "symmetry": "A1 (∥ c)", "relative_intensity": 0, "raman_active": true, "kinetic_energy": "O 63%, Al 29%", "motion": "stretches Al–O"}, {"frequency_cm-1": 415, "symmetry": "B2 (∥ b)", "relative_intensity": 0, "raman_active": true, "kinetic_energy": "O 75%, Al 20%"}, {"frequency_cm-1": 422, "symmetry": "B2 (∥ b)", "relative_intensity": 7, "raman_active": true, "kinetic_energy": "O 69%, Ti 21%"}, {"frequency_cm-1": 423, "symmetry": "A1 (∥ c)", "relative_intensity": 0, "raman_active": true, "kinetic_energy": "O 52%, Al 27%, Ti 21%", "motion": "stretches Al–O and Ti–O"}, {"frequency_cm-1": 452, "symmetry": "A1 (∥ c)", "relative_intensity": 0, "raman_active": true, "kinetic_energy": "O 74%"}, {"frequency_cm-1": 455, "symmetry": "B2 (∥ b)", "relative_intensity": 24, "raman_active": true, "kinetic_energy": "O 62%, Ti 27%", "motion": "stretches Al–O"}, {"frequency_cm-1": 464, "symmetry": "B1 (∥ a)", "relative_intensity": 100, "raman_active": true, "kinetic_energy": "O 75%", "motion": "stretches Ti–O and Al–O"}, {"frequency_cm-1": 471, "symmetry": "B2 (∥ b)", "relative_intensity": 0, "raman_active": true, "kinetic_energy": "O 69%, Ti 19%"}, {"frequency_cm-1": 472, "symmetry": "A2", "relative_intensity": null, "raman_active": true, "kinetic_energy": "O 81%", "motion": "stretches Al–O and Ti–O"}, {"frequency_cm-1": 477, "symmetry": "A1 (∥ c)", "relative_intensity": 15, "raman_active": true, "kinetic_energy": "O 61%, Al 24%, Ti 15%"}, {"frequency_cm-1": 486, "symmetry": "B2 (∥ b)", "relative_intensity": 14, "raman_active": true, "kinetic_energy": "O 64%, Al 25%", "motion": "stretches Ti–O and Al–O"}, {"frequency_cm-1": 505, "symmetry": "A1 (∥ c)", "relative_intensity": 12, "raman_active": true, "kinetic_energy": "O 54%, Al 27%, Ti 19%"}, {"frequency_cm-1": 519, "symmetry": "A1 (∥ c)", "relative_intensity": 0, "raman_active": true, "kinetic_energy": "O 73%, Ti 16%", "motion": "stretches Ti–O"}, {"frequency_cm-1": 560, "symmetry": "A2", "relative_intensity": null, "raman_active": true, "kinetic_energy": "O 87%", "motion": "stretches Ti–O"}, {"frequency_cm-1": 584, "symmetry": "A1 (∥ c)", "relative_intensity": 11, "raman_active": true, "kinetic_energy": "O 81%", "motion": "stretches Ti–O"}, {"frequency_cm-1": 587, "symmetry": "B2 (∥ b)", "relative_intensity": 2, "raman_active": true, "kinetic_energy": "O 72%, Al 21%", "motion": "stretches Ti–O"}, {"frequency_cm-1": 614, "symmetry": "B1 (∥ a)", "relative_intensity": 17, "raman_active": true, "kinetic_energy": "O 94%", "motion": "stretches Ti–O"}, {"frequency_cm-1": 628, "symmetry": "B1 (∥ a)", "relative_intensity": 0, "raman_active": true, "kinetic_energy": "O 94%", "motion": "stretches Ti–O"}, {"frequency_cm-1": 661, "symmetry": "B2 (∥ b)", "relative_intensity": 16, "raman_active": true, "kinetic_energy": "O 87%", "motion": "stretches Ti–O"}, {"frequency_cm-1": 672, "symmetry": "A2", "relative_intensity": null, "raman_active": true, "kinetic_energy": "O 97%", "motion": "stretches Ti–O"}, {"frequency_cm-1": 698, "symmetry": "A1 (∥ c)", "relative_intensity": 4, "raman_active": true, "kinetic_energy": "O 87%", "motion": "stretches Ti–O and Al–O"}, {"frequency_cm-1": 758, "symmetry": "B2 (∥ b)", "relative_intensity": 1, "raman_active": true, "kinetic_energy": "O 81%, Al 16%", "motion": "stretches Al–O and Ti–O"}, {"frequency_cm-1": 771, "symmetry": "B2 (∥ b)", "relative_intensity": 13, "raman_active": true, "kinetic_energy": "O 84%", "motion": "stretches Ti–O and Al–O"}, {"frequency_cm-1": 780, "symmetry": "A1 (∥ c)", "relative_intensity": 0, "raman_active": true, "kinetic_energy": "O 94%", "motion": "stretches Ti–O and Al–O"}]}, "ground_state": {"method": "r²SCAN+U", "program": "dft", "energy_above_hull_meV_per_atom": 37, "magnetic_order": "ferromagnetic", "kind_of_order_is_decided_in_this_method": false}, "notes_on_the_results": {"notes": ["In r²SCAN+U the gap is under 0.3 eV, so the crystal was relaxed again in PBEsol+U, with a U of 4 eV on Ti. These results are for that crystal, and the structure that is given is the one from which it began. The new cell is 1.6% larger, with the space group Cmc2_1, and its gap on the k-mesh is 1.60 eV. Any axes, sites and symmetries in these results are that group's.", "The Born charges, as means over directions and each element's atoms, are 3.26 for Al, 4.22 for Ti and −2.34 for O. A line's dipole needn't follow from the mean Born charges, since their principal values run from 2.37 to 5.32 for Ti and from −4.45 to −1.01 for O.", "The remaining notes are on the crystal's structure and ground state.", "The magnetic order is undecided, since the lowest states are too close to rank with confidence."]}, "run_times": {"this_property": ["PBEsol+U single point, 7 runs (16 atoms, spin-polarised): from 5 s (30 k-points, light settings) to 23 s (240 k-points) on 4 vCPUs (AMD EPYC), summing to 73 s.", "PBEsol+U search for the lowest filling of the orbitals, 3 runs (16 atoms, 24 k-points, spin-polarised, light settings): 6 to 92 s each on 4 vCPUs (AMD EPYC), summing to 2.6 min.", "PBEsol+U relaxation (16 atoms, 108 k-points, spin-polarised, 10 steps): 26 s on 16 vCPUs (AMD EPYC).", "PBEsol+U relaxation (16 atoms, 48 k-points, spin-polarised, 2 steps): 8 s on 4 vCPUs (AMD EPYC).", "PBEsol+U single point with band energies (16 atoms, 240 k-points, bands at 85 k-points, spin-polarised): 19 s on 16 vCPUs (AMD EPYC).", "PBEsol+U single point with band energies (16 atoms, 240 k-points, bands at 11 k-points, spin-polarised): 23 s on 4 vCPUs (AMD EPYC).", "PBEsol+U DFPT Γ-point phonons, permittivity and Born charges with their ground state (16 atoms, 80 k-points, 320-point k-mesh for the field's response in a reduced basis, 448-point k-mesh for the sum of the electric susceptibility, spin-polarised): 8.8 min on 16 vCPUs (AMD EPYC).", "Together these used 2.8 vCPU-hours."]}}